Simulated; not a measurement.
{"formula": "RhSbS3", "space_group": "Pnma", "property": "point defect", "of": {"defect": "S vacancy", "site": ["S", "4c", 0.1745, 0.25, 0.4948]}, "method": {"name": "r²SCAN supercell at one k-point, searched from several starting structures in PBEsol, corrected for its size, and set against HSE06's band edges", "program": "VASP 6.6.1, with our DFT code for the band edges and the permittivity, and pydefect 0.10.1 for the correction", "known_error": "Seven anion vacancies' levels were 0.6 eV from measured ones on average; formation energies were 0.5 eV off for Schottky and Frenkel pairs, nearly all in halides, and a like calculation of neutral oxygen vacancies was 0.8 eV off."}, "caution": "Some of these results are doubtful; see the notes after them.", "values": {"host_band_gap_eV": 1.24, "stable_charges": [2, 0, -2], "transition_levels": [{"charges": "+2/0", "above_valence_band_eV": 0.3, "below_conduction_band_eV": 0.94}, {"charges": "0/-2", "above_valence_band_eV": 0.74, "below_conduction_band_eV": 0.5}], "formation_energy_with_fermi_level_at_valence_band_top_eV": {"+2": 1.03, "+1": 1.47, "0": 1.64, "-1": 2.49, "-2": 3.12}, "formation_energy_with_fermi_level_in_mid_gap_eV": 1.64, "growth_for_these_energies": {"favours_the_defect": "most", "chemical_potentials_from_elements_at_0_K_eV": {"S": -0.23}, "in_equilibrium_with": ["the phases into which the crystal would decompose, in its place", "solid RhSbS₄ from Alexandria", "solid RhSbS from the Materials Project"]}}, "structure": {"cell": {"a": 8.754, "b": 3.666, "c": 12.498}, "sites": [["Rh", "4c", 0.1637, 0.25, 0.048], ["Sb", "4c", 0.0108, 0.25, 0.6697], ["S", "4c", 0.1745, 0.25, 0.4948], ["S", "4c", 0.2989, 0.25, 0.2109], ["S", "4c", 0.4952, 0.25, 0.6014]], "relaxed_in": "r²SCAN", "starting_structure": "a calculated one from the Alexandria database"}, "ground_state": {"method": "r²SCAN", "program": "our DFT code", "energy_above_hull_meV_per_atom": 12, "magnetic_order": "none"}, "notes_on_the_results": {"notes": ["Charges from +2 to −2 were calculated, in a supercell of 60 atoms whose images lie 9.5 Å apart. There, at one mean-value k-point, away from Γ, VASP relaxed 18 defect structures with PBEsol, and then, with r²SCAN, the best at each charge that the defect held. A relaxation stops, often at its first step in the second functional, once it is predicted to gain under 4 meV more in the first or 8 meV in the second, and that gain is counted. One that runs out of steps may have up to 50 meV left. The size correction (after Kumagai and Oba) uses a static permittivity of 17 to 46 by axis. Of three sites it is on the one that is lowest at a charge of +2, by 0.14 and 0.43 eV in PBEsol. Its other charges were started only there, and on another site its levels may differ.", "Aligned by the mean electrostatic potential, HSE06's valence-band top lies 0.34 eV below r²SCAN's, and its conduction-band bottom 0.14 eV above r²SCAN's, whose gap is 0.76 eV with the supercell's settings. These values leave out spin–orbit coupling, which hardly changes the ground state's gap. Unless it is said below, a deep level stays put while those edges move, so its depth changes by that edge's shift.", "The level (+2/0) takes more than one electron at once (negative U), and there the charge +1 lies 0.14 eV higher. The level (0/−2) takes more than one electron at once (negative U), and there the charge −1 lies 0.11 eV higher.", "At a charge of +2, its 2 nearest Rh (at first 2.41 Å away) move about 0.1 Å outwards, and its nearest Sb (at first 2.61 Å away) moves about 0.35 Å outwards. At a charge of 0, one Sb atom nearby moves 1.2 Å towards the site, and then has 2 S at 2.51 Å and 2 Rh at 2.83 to 2.89 Å. At a charge of −2, one Sb atom nearby moves 2.4 Å, into the empty site, and then has 2 Rh at 2.52 to 2.56 Å and 1 S at 2.64 Å.", "These energies put the crystal 12 meV per atom above its competing phases of other formulas, which is within the functional's error, so it is taken as level with them, which narrows the chemical potentials' range or fixes them.", "The following capture's numbers are only for information, and aren't settled, since its level may in truth be shallow. At a charge of −2 the defect can capture a hole from the valence-band top, which frees 0.62 eV. The atoms then move, by 9.3 amu^½ Å in mass-weighted distance, and give 0.30 eV to phonons, so the emission peaks at 0.33 eV. Of that relaxation, 0.04 eV is the correction for the cell's size, mostly for the ions' polarisation beyond it. The motion and its forces are only those within the cell. By the forces that set off that motion, the phonons' mean energy is 11 meV, and so the Huang–Rhys factor is 28. That makes the band 0.13 eV wide at half its height in the cold, and 0.29 eV at 300 K. The two states' parabolas cross 0.09 eV up, which is the classical barrier to capture without light. Any error in HSE06's gap passes into these energies. This capture is at the level (−1/−2), 0.62 eV above the valence-band top and 0.62 eV below the conduction-band bottom. That isn't among the levels above, since the state at a charge of −1 misses being stable by 0.11 eV where it comes nearest. In that state, with one unpaired electron and 60% of the atoms' spin on two Rh and one S, one Sb atom nearby moves 1.7 Å towards the site, and then has 2 S at 2.60 to 2.63 Å and 2 Rh at 2.65 Å.", "The level (+2/0) lies inside r²SCAN's own valence band, and would leave the gap if it moved with that edge to HSE06's. At a charge of −2 it has in effect become Sb on S's site beside a vacancy of Sb. No barrier to that change was calculated, so a plain vacancy may persist, with other levels. Only the nearest neighbours are listed, so longer bonds may be left out.", "The remaining notes are on the crystal's structure and ground state.", "Without spin–orbit coupling, a narrow gap in r²SCAN of a compound of Sb, Te, Hg or Tl can be too wide as well as too narrow."]}, "run_times": {"this_property": ["Our DFT code, r²SCAN single point (20 atoms, 30 k-points): 11 s on 4 vCPUs (Intel Xeon).", "Our DFT code, HSE06 single point with band energies (20 atoms, 48 k-points, bands at 6 k-points): 90 s on 32 vCPUs (AMD EPYC).", "Our DFT code, HSE06 single point (20 atoms, 48 k-points): 70 s on 32 vCPUs (AMD EPYC).", "Our DFT code, r²SCAN single point with band energies (20 atoms, 48 k-points, bands at 4 k-points): 37 s on 4 vCPUs (Intel Xeon).", "Our DFT code, r²SCAN DFPT Γ-point phonons, permittivity and Born charges with their ground state (20 atoms, 60 k-points, further k-points of its own for the field's response): 1.9 min on 16 vCPUs (AMD EPYC).", "pydefect, finite-size charge corrections, 20 runs: 2 to 4 s each on 4 vCPUs, summing to 46 s.", "Its runs, timed or not, include those on the perfect crystal, and any on an element, but not those behind its hull of competing phases."]}}